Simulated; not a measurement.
{"material": "amorphous Zr₆₄Pt₂₃W₈Cu₅", "family": "amorphous metals", "design": {"base": "Zr", "second": "Cu", "second_percent": 5, "third": "Pt", "third_percent": 23, "fourth": "W", "fourth_percent": 8}, "nominal_atomic_percent": {"Cu": 5.0, "Pt": 23.0, "W": 8.0, "Zr": 64.0}, "method": "The learned potential PET-MAD-S 1.6 cooled 6 melts of about 100 atoms (starting temperature 2200 to 2700 K) at 17 to 21 K/ps, with its pressure corrected to DFT's, to 45% of their starting temperature, and then to 300 K in a few ps. r²SCAN then relaxed each glass's atoms and volume at 0 K. So fast a quench leaves more disorder than a real glass has, and the composition may really crystallise or unmix. VASP then calculated the cells in r²SCAN at one k-point, without spin. A cell counts as relaxed if no force is over 0.15 eV/Å. For the moduli, our DFT code relaxed the atoms of each cell further, to a tolerance of 0.01 eV/Å, in r²SCAN at one k-point, at VASP's volume and with spin treated as in VASP. In the cells that gave moduli, atoms moved by up to 1.09 Å, so some of the moduli are of a slightly different structure from the other values'. Our DFT code then relaxed the atoms again under each of six strains, at ±1%. A cell gives no moduli if an atom then moves by over 0.15 Å. The cells that stay elastic may be stiffer than the others. One k-point is coarse for a metal, so a finer mesh could move the moduli either way. The moduli are Voigt's averages, an upper bound. Neighbours are counted within the mean of their solid-angle shells, and their means are over the atoms. The mean bond length averages each kind of bond's median. The formation energy is from the elements' crystals and molecules, whose runs had their own cutoff and k-meshes, with no correction.", "check_against_measurements": {"summary": "Against measurements on amorphous metals, this method's mean error, and its root-mean-square error in a change, were: density 3% high and 9% (31 cases); Young's modulus 9% low and 17% (58 cases, and 2 with no value). Over amorphous materials of all sorts, they were 1% high and 2% for 50 bond lengths, and 1% high and 13% for 53 coordination numbers. No formation energy or thermal conductivity was compared. Magnetisations were compared almost only for alloys rich in Fe, Co and Ni. The spins start parallel, so a dilute alloy can keep a moment here and really be no ferromagnet, as Co₄₅Y₅₅ did, with 0.12 T. Moduli for which DFT relaxed the atoms under strain, as here, weren't compared with measurements. In those that were, a learned potential proposed how the atoms shift, which relaxes them less fully, and so gives stiffer values. So this record's method is probably further below measured moduli, on average, than that comparison shows.", "properties": {"density": {"bar": "missed, with an error in a change of 9%, against a bar of 5.5% and 80% for predicting no change", "least_change_taken_as_resolved": "10%"}, "Young's modulus": {"bar": "unchecked", "least_change_taken_as_resolved": "22%"}}}, "density_g_per_cm3": {"mean": 9.909, "standard_error": 0.02, "cells": 6}, "youngs_modulus_gpa": {"mean": 72.772, "standard_error": 2.232, "cells": 4}, "mean_coordination": {"mean": 12.28, "standard_error": 0.037, "cells": 6}, "mean_bond_length_angstrom": {"mean": 3.071, "standard_error": 0.003, "cells": 6}, "formation_energy_ev_per_atom": {"mean": -0.425, "standard_error": 0.004, "cells": 6}, "reuss_lower_bound_on_youngs_modulus_gpa": 68.097, "neighbours": {"Cu": {"Cu": {"number": 0.267, "median_distance_angstrom": 2.831}, "Pt": {"number": 1.833, "median_distance_angstrom": 2.719}, "W": {"number": 0.7, "median_distance_angstrom": 2.728}, "Zr": {"number": 7.533, "median_distance_angstrom": 2.862}}, "Pt": {"Cu": {"number": 0.399, "median_distance_angstrom": 2.719}, "Pt": {"number": 1.203, "median_distance_angstrom": 2.992}, "W": {"number": 0.464, "median_distance_angstrom": 2.903}, "Zr": {"number": 8.406, "median_distance_angstrom": 2.88}}, "W": {"Cu": {"number": 0.438, "median_distance_angstrom": 2.728}, "Pt": {"number": 1.333, "median_distance_angstrom": 2.903}, "W": {"number": 1.25, "median_distance_angstrom": 2.688}, "Zr": {"number": 8.604, "median_distance_angstrom": 2.995}}, "Zr": {"Cu": {"number": 0.589, "median_distance_angstrom": 2.862}, "Pt": {"number": 3.021, "median_distance_angstrom": 2.88}, "W": {"number": 1.076, "median_distance_angstrom": 2.995}, "Zr": {"number": 8.479, "median_distance_angstrom": 3.29}}}, "notes_on_the_results": {"remarks": ["Cell 3 gave no elastic constants. An atom moved by over 0.15 Å under a strain of 1%, which doesn't count as elastic.", "Cell 4 gave no elastic constants. An atom moved by over 0.15 Å under a strain of 1%, which doesn't count as elastic."]}, "run_times": ["tight r²SCAN relaxation in our DFT code, 6 runs (98 to 102 atoms): 57 to 334 s each on 16 vCPUs (AMD EPYC, Intel Xeon).", "r²SCAN relaxations in our DFT code at a strain of each sign, 30 runs (98 to 102 atoms): 122 to 523 s each on 16 vCPUs (AMD EPYC, Intel Xeon)."]}